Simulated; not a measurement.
{"formula": "C4H9CaCl2N3O11", "space_group": "P-1", "property": "effective masses", "method": {"name": "r²SCAN+rVV10 without spin–orbit coupling or phonons, as the bare bands' conductivity masses, averaged over each edge's carriers at 300 K", "program": "The DFT code and BoltzTraP2 26.3.1"}, "notes": ["A carrier's mass is the harmonic mean over directions.", "The distance to the next band is the least at one k-point, among the states within 0.1 eV of the edge.", "Values are capped at 50 mₑ. A heavier mass is only rough, and the interpolation's noise can make it far too light.", "Coordinates of k are in the reciprocal axes of the conventional cell.", "The remaining notes are on the crystal's structure and ground state.", "In a crystal of molecules, the gap in r²SCAN+rVV10 was typically 35 to 45% narrower than by G₀W₀ in our tests."], "values": {"electron_mass_mₑ": 7.5, "electron_masses_by_direction_mₑ": {"at 8° from [10−1]": 2.9, "at 22° from a": 21, "at 2° from the normal to the ac plane": "over 50"}, "electron_density_of_states_mass_mₑ": 9.8, "effective_density_of_conduction_states_at_300_K_per_cm3": 7.7e+20, "conduction_bottom_at": "near k = (0.21, 0.22, 0.12)", "distance_to_the_next_conduction_band_eV": 0.02, "hole_mass_mₑ": 11, "hole_masses_by_direction_mₑ": {"at 8° from [101]": 4.5, "at 15° from [10−1]": 17, "at 3° from the normal to the ac plane": "over 50"}, "hole_density_of_states_mass_mₑ": 9.6, "effective_density_of_valence_states_at_300_K_per_cm3": 7.5e+20, "valence_top_at": "zone-boundary point k = (0.5, 0, 0)", "distance_to_the_next_valence_band_eV": 0.04}, "structure": {"cell": {"a": 6.835, "b": 9.754, "c": 10.332, "alpha": 62.86, "beta": 85.05, "gamma": 85.91}, "sites": [["Ca", "2i", 0.0197, 0.1162, 0.1112], ["C", "2i", 0.118, 0.2568, 0.7976], ["C", "2i", 0.2336, 0.4704, 0.8062], ["C", "2i", 0.2234, 0.4693, 0.5777], ["C", "2i", 0.2702, 0.5448, 0.6521], ["O", "2i", 0.0551, 0.1217, 0.8641], ["O", "2i", 0.1167, 0.2111, 0.4327], ["O", "2i", 0.1733, 0.891, 0.6837], ["O", "2i", 0.1585, 0.2931, 0.1783], ["O", "2i", 0.1953, 0.9157, 0.3487], ["O", "2i", 0.2572, 0.4515, 0.2754], ["O", "2i", 0.2967, 0.7854, 0.9819], ["O", "2i", 0.3715, 0.0191, 0.1216], ["O", "2i", 0.3729, 0.7474, 0.2681], ["O", "2i", 0.4352, 0.2178, 0.3207], ["O", "2i", 0.4553, 0.0994, 0.6613], ["N", "2i", 0.1572, 0.3294, 0.8749], ["N", "2i", 0.1441, 0.328, 0.6493], ["N", "2i", 0.2749, 0.5374, 0.8865], ["H", "2i", 0.1173, 0.2689, 0.5934], ["H", "2i", 0.1077, 0.8823, 0.6085], ["H", "2i", 0.2451, 0.4829, 0.9954], ["H", "2i", 0.2465, 0.5145, 0.4608], ["H", "2i", 0.3248, 0.6454, 0.839], ["H", "2i", 0.2855, 0.9542, 0.6367], ["H", "2i", 0.3091, 0.7477, 0.0856], ["H", "2i", 0.3343, 0.6567, 0.5977], ["H", "2i", 0.4075, 0.8521, 0.9373], ["Cl", "2i", 0.2444, 0.2937, 0.3033], ["Cl", "2i", 0.3732, 0.8936, 0.2716]], "relaxed_in": "r²SCAN+rVV10", "starting_structure": "a measured one from the Crystallography Open Database"}, "ground_state": {"method": "r²SCAN+rVV10", "program": "dft", "energy_above_hull_meV_per_atom": 613, "magnetic_order": "none"}, "notes_on_the_results": {"notes": ["Electrons, whose edge lies at a point near k = (0.21, 0.22, 0.12): 2.89 mₑ at 8° from [10−1], 21.0 at 22° from a and 140 at 2° from the normal to the ac plane, with a harmonic mean of 7.49. Their density-of-states mass, with all bands and valleys, is 9.78 mₑ. At the edge's own wavevector, the next band lies 0.23 eV higher. Among the states within 0.1 eV of the edge, that vertical distance falls to about 0.02 eV.", "Holes, whose edge lies at the zone-boundary point k = (0.5, 0, 0): 4.49 mₑ at 8° from [101], 17.3 at 15° from [10−1] and 230 at 3° from the normal to the ac plane, with a harmonic mean of 10.5. Their density-of-states mass, with all bands and valleys, is 9.62 mₑ. At the edge's own wavevector, the next band lies 0.23 eV lower. Among the states within 0.1 eV of the edge, that vertical distance falls to about 0.04 eV.", "The remaining notes are on the crystal's structure and ground state.", "Its volume ends 7% smaller than in the measured structure from which it began. The calculation leaves out thermal and zero-point expansion."], "on_the_method": {"known_error": "We have no test on crystals of molecules or on bands as narrow as its electrons' and holes', whose masses depend strongly on the functional, and whose real carriers often hop as small polarons."}}, "run_times": {"this_property": ["r²SCAN+rVV10 single point with band energies, 6 runs (60 atoms, 24 k-points): from 10 s (bands at 1 k-point) to 49 s (bands at 320 k-points) on 16 vCPUs (AMD EPYC), summing to 3.1 min.", "BoltzTraP2, band interpolation and Boltzmann transport (60 atoms, 4 bands, 351 irreducible k-points): 3 s on 4 vCPUs (Intel Xeon).", "Together these used 50 vCPU-minutes."]}}